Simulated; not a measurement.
{"fragment": "Cp", "formula": "C5H5", "abbreviations": {"Cp": "cyclopentadienyl, C5H5"}, "face": "ε-TaN(10-11)", "about": "Part of a network of reactions for the thermal atomic layer deposition of TaN on itself. The slab was cut from the crystal at rev-vdW-DF2's lattice (a = 5.210, c = 2.913 Å), and is 9.2 Å thick, with its lowest 58% of atoms held and N outermost. In rev-vdW-DF2 it had the lowest surface energy of 12 endings with the film's own formula, of 4 low-index faces that aren't polar, each in its smallest cell. In rev-vdW-DF2's tests of this slab with Cl, CO and an adatom, a finer k-mesh than the energies' moved an energy of adsorption by up to 0.02 eV (0.7%), a wider cell (where the site was the same) by 0.006 eV (0.3%), and more held layers by 0.03 eV (1.1%), where the percentages are of those energies' mean size. Vibrations are taken on a rigid slab, so by the reduced mass the stretch of a bond to one of its N, other than H's, can be a quarter or more too low. The film is taken to be this form of the crystal, though it may grow in another, or be amorphous.", "method": "Plane-wave PAW DFT. rev-vdW-DF2 made the structures and vibrations, from starts that learned potentials proposed, and r²SCAN+rVV10, optB88-vdW and RPBE are single points on those structures. optB88-vdW is close kin to rev-vdW-DF2, so their agreement shows little, and RPBE has no dispersion, so it binds large fragments too weakly. A star marks what is adsorbed. Each fragment is alone in its cell on a clean face, where a film that grows is crowded and rough. Energies are electronic, with no zero-point energy unless they say so. The slab is Ta48N48, with its lowest 56 atoms held, in a cell of 1.12 nm² by 25 Å, with a dipole correction. Its k-mesh is 2×2 shifted for structures and 3×3 shifted for energies, which are extrapolated from a Gaussian smearing of 0.2 eV. Each energy had a search for lower electronic states. rev-vdW-DF2's also tested for a magnet, and the other methods have spin only where it found one. Free molecules and solids were relaxed in rev-vdW-DF2 too, in cells and meshes of their own, and each method has one cutoff for them and the slab. Atoms count as bonded within 1.22 times the sum of their covalent radii plus 0.1 Å, and hollows of different stacking aren't told apart. Wavenumbers are with the slab held still, so by the reduced mass the stretch of a bond to one of its atoms is too low, by up to about half where that atom is much the lighter.", "search": "The learned potential PET-MAD relaxed 112 starts, which were made by docking it at random sites. It then tried 96 changes to the lowest. Another learned potential relaxed 144 more starts. DFT relaxed 4 of the proposed structures.", "known_errors": ["Against 9 binding energies of H, O and small molecules on Ru, Rh and Ir, derived from measurements, the mean absolute error was 0.33 eV (29% of the mean size) in rev-vdW-DF2, 0.49 (43%) in r²SCAN+rVV10, 0.33 (29%) in optB88-vdW and 0.29 (25%) in RPBE. In rev-vdW-DF2, all of them were too strong. RPBE's error is mostly that of NH₃ and two alkanes, which it binds too weakly or not at all. In rev-vdW-DF2, 7 differences between them of over 0.2 eV (0.61 on average) were 25% off, and 100% had the right sign. So rev-vdW-DF2 missed our pass mark (0.2 eV and 25%, with differences under 50% off and 85% right in sign). Trends between faces are barely tested. No measured case had a halogen, a precursor or a large ligand, or was on Mo or a compound.", "A random 75 early fragments were searched again, about three times as hard and from another seed. In rev-vdW-DF2 that found a state over 0.1 eV lower (3% of a mean formation energy) in 6 of them, by at most 0.8 eV. The larger ones among them had had about 50 to 65 starts on PET-MAD, where later ones have 112."], "first_starts_that_became_something_else_on_PET-MAD": {"cyclo[CCHCHCHCH]* + H*": 2}, "formation_energy_eV": {"reaction": "5 CH4(g) → (Cp)* + 7.5 H2(g)", "rev-vdW-DF2": 3.66, "r²SCAN+rVV10": 4.08, "optB88-vdW": 3.67, "RPBE": 5.63, "range": "1.97 eV, 46% of their mean size (0.42 eV without RPBE)", "signs": "agree"}, "in_rev-vdW-DF2": {"bonded": "C to 1 Ta (×2); C to 2 Ta; C to 3 Ta", "bonds_to_the_slab_Å": {"C1–Ta(s)": [2.29], "C3–Ta(s)": [2.42, 2.48], "C5–Ta(s)": [2.61, 2.62, 2.66], "C7–Ta(s)": [2.31]}, "own_bonds_Å": {"C1–C3": 1.49, "C3–C5": 1.52, "C5–C7": 1.47, "C1–C9": 1.41, "C7–C9": 1.41}, "bader_charge_e": -0.99, "bader_charges_e": {"C1": -0.26, "C3": -0.38, "C5": -0.34, "C7": -0.24, "C9": -0.03}, "work_function_eV": {"clean": 4.28, "with_it": 3.82}, "d_band_centre_of_the_bonded_atoms_when_clean_eV": 0.9, "largest_move_of_a_slab_atom_Å": 0.16, "wavenumbers_cm-1": "97 176 232 246 280 349 556 584 625 716 745 804 832 876 896 898 973 1032 1047 1055 1144 1190 1277 1367 1410 2657 3046 3067 3102 3121", "poses_and_their_eV_above_it_on_the_structures_mesh": [["C to 1 Ta (×2); C to 2 Ta; C to 3 Ta", 0.0], ["C to 1 Ta (×5)", 0.13], ["C to 1 Ta (×2); C to 2 Ta (×2); C to 1 N and 2 Ta", 0.59]], "structure_Å": "C1 0.00 0.00 1.69; H2 0.47 0.81 2.25; C3 0.74 -1.11 1.02; H4 1.77 -1.30 1.36; C5 -0.23 -2.27 0.92; H6 0.08 -3.24 1.40; C7 -1.51 -1.74 1.40; H8 -2.34 -2.37 1.73; C9 -1.34 -0.41 1.85; H10 -2.13 0.21 2.26; Ta(s) 0.06 0.73 -0.48; Ta(s) 1.32 -1.86 -1.20; Ta(s) -2.17 -1.89 -0.81; Ta(s) 0.09 -4.42 -0.54"}, "run_times": ["a search for a fragment's poses with the learned potential PET-MAD (106 atoms): 510 s on 16 vCPUs (AMD EPYC).", "relaxations with a learned potential, and not DFT (106 atoms): 34 s on one shared H100.", "rev-vdW-DF2 relaxation of a slab, 5 runs (96 to 106 atoms): 72 to 533 s each on 16 vCPUs (AMD EPYC, Intel Xeon).", "rev-vdW-DF2 single point on a slab, with a search for lower electronic states, 3 runs (96 to 106 atoms): 51 to 1,244 s each on 16 vCPUs (Intel Xeon).", "r²SCAN+rVV10 single point on a slab, with a search for lower electronic states, 2 runs (96 to 106 atoms): 514 to 726 s each on 16 vCPUs (Intel Xeon).", "optB88-vdW single point on a slab, with a search for lower electronic states, 2 runs (96 to 106 atoms): 78 to 177 s each on 16 vCPUs (AMD EPYC).", "RPBE single point on a slab, with a search for lower electronic states, 2 runs (96 to 106 atoms): 78 to 153 s each on 16 vCPUs (AMD EPYC, Intel Xeon).", "rev-vdW-DF2 force constants of an adsorbate by finite differences in the DFT code, 2 runs (106 atoms): 1,190 to 2,744 s each on 16 vCPUs (Intel Xeon)."]}